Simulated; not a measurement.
{"material": "amorphous Hf₇₆Si₁₇Al₇ oxide", "nominal_atomic_percent": {"Al": 2.36, "Hf": 25.63, "O": 66.27, "Si": 5.73}, "how_its_cells_were_made": "The learned potential PET-MAD-S 1.6 cooled 6 melts of about 101 atoms (starting temperature 4200 to 4400 K) at 92 to 97 K/ps, with its pressure corrected to DFT's, to 45% of their starting temperature, and then to 300 K in a few ps. VASP, in r²SCAN+rVV10 without spin, then relaxed each glass's atoms and volume at 0 K. Springs kept the hot anions from pairing. So fast a quench leaves more disorder than a real glass has, and the composition may really crystallise or unmix.", "cell": "Number 5 of 6. One cell's values scatter about the glass's.", "atoms_in_the_cell": {"Al": 2, "Hf": 26, "O": 67, "Si": 6}, "structure": {"method": "A learned potential's quench, last relaxed in r²SCAN+rVV10 by our DFT code.", "cubic_cell_side_angstrom": 10.822, "positions_angstrom": {"Al": [[3.48, 8.6, 6.37], [6.94, 9.03, 3.04]], "Hf": [[7.96, 2.38, 0.48], [4.0, 0.97, 6.13], [0.44, 9.62, 5.48], [0.54, 2.35, 5.58], [4.37, 6.93, 3.53], [10.26, 4.45, 9.16], [7.24, 7.06, 5.26], [4.71, 2.43, 10.8], [2.33, 8.15, 0.68], [2.85, 5.18, 9.17], [5.65, 1.23, 3.11], [9.22, 1.49, 8.46], [10.5, 10.55, 0.48], [5.89, 3.9, 4.73], [1.11, 7.86, 8.42], [7.83, 0.5, 5.58], [3.0, 3.27, 3.58], [5.99, 0.27, 8.59], [2.09, 0.32, 8.69], [6.14, 4.25, 8.6], [6.26, 7.27, 0.38], [3.13, 5.29, 6.02], [8.64, 4.2, 6.43], [1.62, 2.92, 0.41], [2.27, 0.42, 2.62], [10.0, 7.74, 2.82]], "O": [[6.22, 1.67, 1.29], [8.78, 0.58, 0.51], [2.7, 1.61, 10.04], [10.32, 8.81, 7.34], [1.41, 3.83, 9.24], [8.27, 4.56, 8.47], [9.8, 3.43, 4.69], [8.27, 10.53, 7.81], [6.31, 7.34, 6.99], [3.28, 7.21, 5.34], [7.42, 1.53, 9.35], [8.77, 6.14, 6.14], [10.36, 8.71, 10.22], [3.81, 1.23, 4.03], [3.04, 7.77, 2.42], [6.48, 9.2, 1.29], [5.78, 8.27, 4.08], [6.64, 3.95, 6.66], [8.31, 7.06, 0.24], [2.1, 6.78, 10.02], [10.08, 0.45, 5.52], [1.85, 9.1, 6.89], [10.39, 3.33, 7.4], [7.13, 10.64, 3.67], [3.95, 7.89, 7.92], [1.82, 6.09, 7.5], [4.36, 8.51, 0.23], [0.03, 4.57, 0.38], [2.0, 9.32, 9.52], [8.42, 2.05, 6.7], [8.29, 8.02, 8.64], [1.64, 9.91, 1.22], [9.93, 9.48, 2.08], [1.9, 1.2, 6.72], [1.63, 4.26, 2.18], [5.05, 0.24, 10.48], [7.78, 4.75, 4.19], [5.6, 5.85, 4.99], [4.14, 3.22, 5.57], [1.38, 1.95, 3.83], [5.69, 6.44, 9.4], [6.87, 2.07, 4.53], [1.66, 10.13, 4.08], [5.07, 3.24, 3.03], [8.08, 9.02, 5.91], [0.06, 0.52, 9.17], [3.55, 4.12, 10.72], [6.04, 9.09, 9.01], [3.99, 0.18, 8.03], [5.12, 2.47, 8.8], [1.71, 3.97, 5.45], [4.25, 4.9, 7.76], [10.7, 8.01, 4.56], [5.59, 6.4, 1.89], [3.43, 5.18, 3.92], [8.08, 7.7, 3.33], [10.3, 6.49, 9.15], [4.35, 10.53, 2.11], [0.68, 1.39, 1.25], [6.43, 3.74, 10.58], [4.09, 9.97, 5.56], [0.68, 6.88, 1.58], [3.16, 2.21, 1.67], [8.69, 3.21, 2.16], [10.02, 5.36, 2.85], [6.05, 0.65, 6.59], [9.55, 2.81, 10.02]], "Si": [[9.27, 7.57, 9.86], [5.03, 9.9, 0.77], [8.72, 8.99, 7.42], [9.05, 4.11, 3.41], [0.46, 5.28, 1.75], [5.5, 7.72, 8.29]]}}, "density": {"method": "The volume that VASP's r²SCAN+rVV10 gave after the learned potential's quench.", "known_error": "It was 4% from the measured density (root mean square) in 45 oxide glasses and dense films.", "g_per_cm3": 7.78}, "thermal_conductivity": {"method": "Calculated by the harmonic theory of Allen and Feldman, in r²SCAN+rVV10 without spin, by our plane-wave PAW DFT code. That relaxed the cell's atoms again at its volume, to 0.003 eV/Å, and found its force constants by perturbation theory, at 500 eV and Γ. They were interpolated to 4×4×4 wavevectors, with the long-ranged forces of the Born charges. A mode's diffusivity sums its couplings to the others by the heat flux, and we gave that sum's delta function a Gaussian's standard deviation of 1.2 meV, which is four spacings of the lower half of the modes. The modes have Bose–Einstein statistics, and the structure is frozen at every temperature. Anharmonicity, the long free paths of sound waves, any electrons' heat and a film's interfaces are left out.", "known_error": "It usually reads low, and it failed its check on films. For about 55 bulk oxide glasses at room temperature, it gave a median 0.8 of the measured value, and 0.65 to 1.1 for eight in ten. About a quarter of those were measured as diffusivities, which we multiplied by our own heat capacities. For 19 oxide and nitride films the median was 0.8 too, but that range was 0.5 to 1.6, and it predicted the changes between one laboratory's films no better than assuming none. In–Zn and In–Ga–Zn oxides read 0.45 to 0.75, and no oxide of Hf or Zr could be checked. Other temperatures are nearly unchecked, and the cold values can be much lower still, as Si₃N₄'s was at 100 K.", "at_300_k_w_per_m_k": 0.735, "along_x_y_and_z_at_300_k_w_per_m_k": [0.765, 0.685, 0.755], "by_temperature_w_per_m_k": {"100 K": 0.373, "150 K": 0.506, "200 K": 0.606, "250 K": 0.681, "300 K": 0.735, "400 K": 0.806, "500 K": 0.847, "600 K": 0.872}}, "dielectric_response": {"method": "Perturbation theory in r²SCAN+rVV10 by our DFT code, on a shifted 2×2×2 mesh, with the ions' part from the harmonic modes at Γ. One soft mode can dominate that part in a cell.", "known_error": "These weren't themselves checked against measurements. In 356 oxide cells both constants were a median 2% above those of a method in VASP, whose static constant erred by about 25% against measured oxides. That one was 1.6 to 1.8 times too high for five of nine films with much La or Zr, and only 0.4 to 0.6 of the four highest measured constants, those of Nb₂O₅, SrTa₂O₆, LaLuO₃ and a bismuth borate.", "electronic_dielectric_constant": 3.85, "static_dielectric_constant": 14.6, "mean_born_charges_e": {"Al": 2.93, "Hf": 4.88, "O": -2.3, "Si": 3.53}}, "run_times": ["r²SCAN+rVV10 relaxation, perturbation theory with a field and Allen–Feldman sums in our DFT code (101 atoms): 786 s on 16 vCPUs (AMD EPYC)."]}